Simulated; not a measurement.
{"formula": "Ag15InAl4", "space_group": "P4/mmm", "property": "plasma frequency and Fermi velocity", "method": {"name": "r²SCAN", "program": "The DFT code and BoltzTraP2 26.3.1", "known_error": "In our tests on 28 metals, its plasma frequencies missed the measured ones by 13% in the median and were mostly too high, most of all in the magnets Fe and FeSn, at 1.7 and 2.6 times the measured."}, "notes": ["BoltzTraP2 interpolated the bands from 15351 irreducible k-points. The sums over the Fermi surface are at 300 K, without spin–orbit coupling. The plasma frequency is Drude's, unscreened. All electrons are taken to have one mean free path λ, which isn't calculated. Correlations that make electrons heavier are left out."], "structure": {"cell": {"a": 4.072, "c": 20.491}, "sites": [["Ag", "1a", 0, 0, 0], ["Ag", "2e", 0, 0.5, 0.5], ["Ag", "2g", 0, 0, 0.205], ["Ag", "2g", 0, 0, 0.4016], ["Ag", "4i", 0, 0.5, 0.1068], ["Ag", "4i", 0, 0.5, 0.3034], ["In", "1c", 0.5, 0.5, 0], ["Al", "2h", 0.5, 0.5, 0.2048], ["Al", "2h", 0.5, 0.5, 0.4019]], "relaxed_in": "r²SCAN", "starting_structure": "a calculated one from the Alexandria database"}, "values": {"plasma_frequency_eV": 7.77, "rms_fermi_velocity_1e5_m_per_s": 11.9, "resistivity_times_mean_free_path_1e-16_ohm_m2": 10.0, "lowest_plasma_frequency_eV": 7.5, "highest_plasma_frequency_eV": 7.91, "resistivity_times_mean_free_path_along_best_axis_1e-16_ohm_m2": 9.68, "resistivity_times_mean_free_path_along_worst_axis_1e-16_ohm_m2": 10.9}, "ground_state": {"method": "r²SCAN", "program": "dft", "energy_above_hull_meV_per_atom": 40, "magnetic_order": "none"}, "notes_on_the_results": {"notes": ["The plasma frequency is 7.91 eV in the ab plane and 7.50 along c, with a root mean square of 7.77. On their own k-mesh, these sums have 0.28 states per eV and atom at the Fermi level.", "The resistivity times λ is 9.68 × 10⁻¹⁶ Ω m² in the ab plane and 10.9 along c, with a harmonic mean of 10.0."]}, "run_times": {"this_property": ["r²SCAN single point with band energies, 69 runs (20 atoms, 128 k-points): from 12 s (bands at 40 k-points) to 1.9 min (bands at 473 k-points) on 16 vCPUs, summing to 73 min.", "BoltzTraP2, band interpolation and Boltzmann transport, 6 runs (20 atoms, 12 bands): from 14 s (40 irreducible k-points) to 67 s (2,760 irreducible k-points) on 4 vCPUs, summing to 2.8 min.", "BoltzTraP2, band interpolation and Boltzmann transport, 2 runs (20 atoms, 12 bands): 4.4 min (7,567 irreducible k-points) and 21 min (15,351 irreducible k-points) on 32 vCPUs (AMD EPYC).", "Together these used 33 vCPU-hours."]}}